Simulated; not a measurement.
{"material": "amorphous Si₆₇Al₃₃ oxide", "family": "silicate glasses and oxynitrides", "design": {"base": "Si", "second": "Al", "second_percent": 33, "third": null, "third_percent": 0, "fourth": null, "fourth_percent": 0, "nitrogen": 0}, "nominal_atomic_percent": {"Al": 11.64, "O": 64.73, "Si": 23.63}, "method": "One cell of this glass, which learned potentials quenched from the melt and DFT then relaxed. One cell's values scatter about the glass's. Springs kept the hot anions from pairing. So fast a quench leaves more disorder than a real glass has, and the composition may really crystallise or unmix. VASP then calculated the cells in r²SCAN+rVV10 at one k-point, without spin. A cell counts as relaxed if no force is over 0.15 eV/Å. A learned potential proposes how the ions follow a strain or a field, and directions in which it slides are pinned. That can leave one cell's modulus a fifth too high. The moduli are Voigt's averages, an upper bound. Neighbours are counted within 1.32 times the cation's usual distance to its three nearest anions, and their means are over the cations. The mean bond length averages each kind of bond's median. The formation energy is from the elements' crystals and molecules, whose runs had their own cutoff and k-meshes, with no correction. The electrons' responses are plain r²SCAN's. The spectrum is of independent electrons on a finer mesh, with the empty bands raised by HSE06's shift. Tauc's line is fitted where α is 30,000 to 200,000 per cm, and no gap is given where it ends well below the cells' lowest transitions. The index is at 633 nm, from ε∞ in a finite field, with that spectrum's dispersion.", "check_against_measurements": {"summary": "Against measurements on dense films and bulk glasses of oxides and oxynitrides, this method's mean error, and its root-mean-square error in a change, were: density 1% low and 5% (45 cases); Young's modulus 18% low and 21% (29 cases); index 1% high and 3% (34 cases); dielectric constant κ 3% low and 37% (76 cases); Tauc gap 13% low and 23% (31 cases, and 1 with no value). Over amorphous materials of all sorts, they were 1% high and 2% for 50 bond lengths, and 1% high and 13% for 53 coordination numbers. No formation energy or thermal conductivity was compared.", "properties": {"density": {"bar": "met", "least_change_taken_as_resolved": "12%"}, "Young's modulus": {"bar": "missed, with an error in a change of 21% (23% among films), against a bar of 11% and 64% for predicting no change", "least_change_taken_as_resolved": "26%"}, "refractive index": {"bar": "missed, with an error in a change of 4.1% among films, against a bar of 3.5% and 19% for predicting no change", "least_change_taken_as_resolved": "7%"}, "dielectric constant κ": {"bar": "missed, with an error in a change of 37% (45% among films), against a bar of 15% and 90% for predicting no change", "least_change_taken_as_resolved": "45%"}, "Tauc gap": {"bar": "missed, with an error in a change of 23%, against a bar of 9% and 39% for predicting no change", "least_change_taken_as_resolved": "26%"}, "mean bond length": {"bar": "missed, with an error in a change of 2.7% among films, against a bar of 2% and 22% for predicting no change", "least_change_taken_as_resolved": "4%"}, "mean coordination number": {"bar": "missed, with an error in a change of 13% (15% among films), against a bar of 10% and 69% for predicting no change", "least_change_taken_as_resolved": "17%"}}}, "atoms_in_the_cell": {"Al": 12, "O": 66, "Si": 24}, "density_g_per_cm3": 2.243, "youngs_modulus_gpa": 73.442, "mean_coordination": 4.0, "mean_bond_length_angstrom": 1.665, "formation_energy_ev_per_atom": -3.007, "bulk_modulus_gpa": 42.563, "shear_modulus_gpa": 30.287, "failures": [], "structure_from_the_learned_potential": {"cubic_cell_side_angstrom": 11.531, "positions_angstrom": {"Al": [[2.454, 1.341, 11.174], [2.986, 2.26, 2.831], [8.895, 7.986, 9.381], [10.848, 7.146, 7.3], [0.908, 0.151, 4.586], [7.34, 10.598, 8.656], [4.231, 7.411, 3.835], [5.48, 3.416, 11.078], [7.83, 3.021, 9.903], [10.216, 3.979, 7.637], [4.277, 10.661, 0.301], [8.842, 4.933, 5.687]], "O": [[3.067, 7.773, 5.079], [6.99, 10.085, 3.225], [3.716, 6.009, 3.018], [1.398, 5.033, 10.686], [1.863, 2.611, 9.941], [0.38, 7.644, 6.048], [8.926, 2.956, 11.195], [3.129, 4.781, 8.729], [5.169, 9.417, 11.06], [6.779, 4.502, 10.43], [3.99, 0.976, 6.108], [0.002, 10.38, 0.935], [8.487, 0.319, 9.149], [2.438, 0.914, 3.888], [2.354, 3.753, 3.361], [4.788, 8.728, 2.829], [8.539, 6.329, 9.79], [1.811, 1.546, 7.575], [1.295, 6.059, 4.155], [9.487, 9.557, 2.396], [5.175, 11.312, 1.787], [3.34, 3.478, 6.52], [6.556, 7.086, 11.285], [4.649, 10.818, 4.364], [4.708, 2.015, 3.185], [1.519, 5.602, 1.649], [11.05, 1.238, 8.953], [2.692, 10.254, 0.753], [9.08, 3.146, 2.247], [5.833, 2.446, 0.876], [7.485, 9.382, 0.715], [5.784, 11.284, 8.846], [11.407, 6.909, 0.03], [11.447, 10.813, 3.528], [4.168, 0.638, 10.74], [7.576, 9.977, 7.066], [7.249, 1.192, 2.548], [10.044, 8.78, 10.346], [9.768, 0.588, 1.921], [6.087, 6.729, 4.686], [10.867, 4.417, 0.732], [8.368, 5.289, 0.759], [0.0, 1.492, 5.234], [9.255, 8.085, 7.606], [2.579, 1.886, 1.21], [4.194, 1.935, 8.483], [9.51, 0.953, 6.807], [7.661, 7.639, 2.63], [1.14, 8.999, 10.528], [7.411, 9.039, 9.66], [1.381, 0.134, 10.597], [4.72, 5.703, 6.815], [9.015, 1.529, 4.295], [7.236, 4.947, 6.377], [8.609, 5.738, 4.2], [11.459, 7.17, 8.91], [9.745, 3.386, 5.959], [8.266, 8.166, 5.141], [3.861, 3.881, 10.996], [2.105, 5.857, 6.62], [6.236, 2.192, 9.875], [6.721, 7.44, 7.117], [8.986, 2.879, 8.522], [9.948, 5.587, 6.994], [0.228, 3.599, 8.21], [2.078, 10.739, 5.527]], "Si": [[7.59, 5.868, 10.992], [7.916, 8.483, 6.683], [11.442, 7.969, 10.323], [1.711, 6.947, 5.447], [8.795, 1.61, 2.699], [2.583, 4.175, 10.096], [3.313, 1.988, 7.127], [5.734, 1.476, 2.124], [1.284, 10.312, 11.479], [5.118, 1.04, 9.43], [6.163, 6.135, 6.312], [9.333, 3.952, 0.864], [10.603, 10.726, 2.195], [7.95, 9.2, 2.244], [6.58, 8.713, 11.094], [0.814, 2.174, 8.668], [0.514, 5.497, 0.438], [9.536, 1.226, 8.387], [7.689, 7.038, 4.103], [3.348, 0.018, 4.977], [2.255, 5.31, 3.062], [10.009, 1.79, 5.504], [5.381, 10.182, 3.094], [3.306, 4.972, 7.14]]}}, "structure_relaxed_by_dft": {"cubic_cell_side_angstrom": 11.499, "positions_angstrom": {"Al": [[2.447, 1.344, 11.152], [2.964, 2.251, 2.848], [8.874, 7.966, 9.339], [10.826, 7.138, 7.264], [0.904, 0.142, 4.59], [7.313, 10.573, 8.619], [4.27, 7.359, 3.827], [5.46, 3.426, 11.064], [7.809, 3.014, 9.887], [10.193, 3.98, 7.611], [4.262, 10.643, 0.302], [8.824, 4.912, 5.65]], "O": [[3.099, 7.745, 5.061], [6.974, 10.054, 3.217], [3.741, 5.951, 3.026], [1.365, 5.026, 10.637], [1.862, 2.607, 9.924], [0.398, 7.66, 6.026], [8.904, 2.949, 11.179], [3.103, 4.766, 8.692], [5.15, 9.403, 11.025], [6.766, 4.495, 10.414], [3.979, 0.947, 6.103], [11.496, 10.347, 0.921], [8.45, 0.32, 9.143], [2.427, 0.898, 3.892], [2.313, 3.737, 3.375], [4.782, 8.683, 2.8], [8.531, 6.312, 9.763], [1.809, 1.517, 7.57], [1.296, 6.082, 4.114], [9.465, 9.516, 2.391], [5.155, 11.284, 1.786], [3.316, 3.455, 6.486], [6.543, 7.078, 11.258], [4.632, 10.766, 4.351], [4.682, 2.009, 3.204], [1.554, 5.588, 1.623], [11.018, 1.235, 8.962], [2.681, 10.234, 0.766], [9.052, 3.138, 2.266], [5.797, 2.447, 0.887], [7.47, 9.383, 0.696], [5.761, 11.257, 8.818], [11.362, 6.9, 0.042], [11.41, 10.801, 3.514], [4.152, 0.649, 10.721], [7.563, 9.967, 7.025], [7.219, 1.19, 2.558], [10.014, 8.77, 10.309], [9.726, 0.58, 1.894], [6.054, 6.713, 4.654], [10.85, 4.402, 0.762], [8.353, 5.286, 0.775], [0.017, 1.482, 5.255], [9.228, 8.06, 7.567], [2.572, 1.871, 1.226], [4.187, 1.952, 8.466], [9.482, 0.945, 6.808], [7.627, 7.612, 2.593], [1.15, 8.967, 10.496], [7.391, 9.016, 9.615], [1.382, 0.137, 10.561], [4.7, 5.68, 6.787], [9.007, 1.485, 4.288], [7.228, 4.949, 6.357], [8.582, 5.701, 4.154], [11.421, 7.151, 8.88], [9.711, 3.368, 5.946], [8.234, 8.131, 5.104], [3.843, 3.899, 10.974], [2.082, 5.832, 6.576], [6.219, 2.193, 9.869], [6.685, 7.44, 7.083], [8.967, 2.883, 8.509], [9.94, 5.581, 6.941], [0.237, 3.581, 8.173], [2.062, 10.676, 5.518]], "Si": [[7.58, 5.859, 10.969], [7.892, 8.468, 6.645], [11.408, 7.95, 10.294], [1.721, 6.951, 5.419], [8.767, 1.597, 2.698], [2.565, 4.178, 10.067], [3.304, 1.973, 7.11], [5.706, 1.476, 2.134], [1.282, 10.282, 11.443], [5.105, 1.046, 9.411], [6.138, 6.123, 6.289], [9.312, 3.944, 0.883], [10.568, 10.695, 2.18], [7.928, 9.173, 2.225], [6.564, 8.702, 11.049], [0.815, 2.16, 8.655], [0.511, 5.489, 0.441], [9.506, 1.225, 8.385], [7.662, 7.002, 4.062], [3.334, 11.488, 4.976], [2.258, 5.294, 3.05], [9.986, 1.774, 5.502], [5.365, 10.14, 3.08], [3.284, 4.951, 7.103]]}}, "run_times": ["melt and quench on the learned potential PET-MAD-S 1.6 (with VASP's single points, to correct its pressure), 5 runs (102 atoms): 2,657 to 6,260 s each on 4 vCPUs (AMD EPYC, Intel Xeon).", "r²SCAN+rVV10 relaxation in VASP, 6 runs (102 atoms): 228 to 1,161 s each on 16 vCPUs (AMD EPYC, Intel Xeon).", "r²SCAN response to a field in VASP, 4 runs (102 atoms): 692 to 1,538 s each on 16 vCPUs (AMD EPYC, Intel Xeon).", "r²SCAN+rVV10 force constants in VASP, 4 runs (102 atoms): 444 to 593 s each on 16 vCPUs (AMD EPYC, Intel Xeon).", "r²SCAN+rVV10 elastic constants in VASP, 6 runs (102 atoms): 639 to 1,081 s each on 16 vCPUs (AMD EPYC, Intel Xeon).", "HSE06 levels in VASP, 4 runs (102 atoms): 137 to 164 s each on 16 vCPUs (AMD EPYC).", "r²SCAN optical spectrum in VASP, 4 runs (102 atoms): 389 to 730 s each on 16 vCPUs (AMD EPYC).", "r²SCAN response to a field in VASP (again, by damped steps, as the Born charges had missed their sum rule), 2 runs (102 atoms): 1,189 to 1,974 s each on 16 vCPUs (AMD EPYC, Intel Xeon).", "melt and quench on the learned potential PET-MAD-S 1.6 (102 atoms): 4,333 s on 4 vCPUs (AMD EPYC)."]}